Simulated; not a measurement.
{"formula": "TiFeAs", "space_group": "P4/nmm", "property": "plasma frequency and Fermi velocity", "method": {"name": "r²SCAN", "program": "The DFT code and BoltzTraP2 26.3.1", "known_error": "In our tests on 28 metals, its plasma frequencies missed the measured ones by 13% in the median and were mostly too high, most of all in the magnets Fe and FeSn, at 1.7 and 2.6 times the measured."}, "notes": ["BoltzTraP2 interpolated the bands from 13690 irreducible k-points. The sums over the Fermi surface are at 300 K, without spin–orbit coupling. The plasma frequency is Drude's, unscreened. All electrons are taken to have one mean free path λ, which isn't calculated. Correlations that make electrons heavier are left out.", "These are the figures of the magnetic order that is given, and can change much with that order.", "The remaining notes are on the crystal's structure and ground state.", "r²SCAN puts the magnetic metals Cr, Fe and Co too low in energy beside many of their compounds, so one that has been made can seem unstable, most of all where that element is among its competing phases.", "In square sheets of Fe in tetrahedra, r²SCAN gives moments that are too large, and often a gap. Real crystals with such sheets are mostly metals, with smaller moments or, as in FeSe and LiFeAs, no magnetic order.", "r²SCAN can give a metal moments that are too large, or that the real one lacks, and can choose the wrong order."], "caution": "Some of these results are doubtful; see the notes after them.", "structure": {"origin_choice": 2, "cell": {"a": 3.603, "c": 6.619}, "sites": [["Ti", "2c", 0.25, 0.25, 0.348], ["Fe", "2a", 0.75, 0.25, 0], ["As", "2c", 0.25, 0.25, 0.7379]], "relaxed_in": "r²SCAN", "starting_structure": "a calculated one from the Alexandria database"}, "values": {"plasma_frequency_eV": 1.32, "rms_fermi_velocity_1e5_m_per_s": 2.07, "resistivity_times_mean_free_path_1e-16_ohm_m2": 62.3, "lowest_plasma_frequency_eV": 1.01, "highest_plasma_frequency_eV": 1.45, "resistivity_times_mean_free_path_along_best_axis_1e-16_ohm_m2": 54.4, "resistivity_times_mean_free_path_along_worst_axis_1e-16_ohm_m2": 87.9}, "ground_state": {"method": "r²SCAN", "program": "dft", "energy_above_hull_meV_per_atom": 26, "magnetic_order": "antiferromagnetic"}, "notes_on_the_results": {"notes": ["The plasma frequency is 1.45 eV in the ab plane and 1.01 along c, with a root mean square of 1.32. On their own k-mesh, these sums have 0.22 states per eV and atom at the Fermi level.", "The resistivity times λ is 54.4 × 10⁻¹⁶ Ω m² in the ab plane and 87.9 along c, with a harmonic mean of 62.3.", "In this method it has few carriers, whose number rests on a slight overlap of the bands, so these figures are only rough."]}, "run_times": {"this_property": ["r²SCAN single point with band energies, 43 runs (12 atoms, 512 k-points, spin-polarised): from 18 s (bands at 60 k-points) to 54 s (bands at 320 k-points) on 16 vCPUs, summing to 26 min.", "BoltzTraP2, band interpolation and Boltzmann transport, 5 runs (12 atoms, 16 bands): from 6 s (60 irreducible k-points) to 42 s (1,937 irreducible k-points) on 4 vCPUs (AMD EPYC), summing to 72 s.", "BoltzTraP2, band interpolation and Boltzmann transport, 2 runs (12 atoms, 16 bands): 2.8 min (5,187 irreducible k-points) and 19 min (13,690 irreducible k-points) on 32 vCPUs (AMD EPYC).", "Together these used 19 vCPU-hours."]}}